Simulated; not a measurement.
{"material": "amorphous Nb₂O₅", "defect": "Ga in place of Nb", "method": "These results are calculated by density functional theory, in the hybrid HSE06 unless a key names another functional. The film is modelled by 6 periodic cells, with no surface, which were chosen from 8 for a low energy and a wide gap. First the learned potential PET-MAD-S 1.6 quenched them from the melt at about 60 K/ps, with springs to keep hot anions from pairing. r²SCAN then aged each by keeping whichever of over 100 local disturbances lowered it, and r²SCAN+rVV10 relaxed it to zero stress. Plain r²SCAN then relaxed its atoms once more. Each site is a random Nb atom of a cell. The film only relaxes about the defect, and isn't melted or annealed with it, so an impurity that was there during growth may be bonded otherwise. Our plane-wave PAW DFT code relaxed each charge at fixed volume and spin, first in r²SCAN (500 eV) from distorted starts and from the neighbouring charges' structures, and then in HSE06 (450 eV) from the best of those, at Γ. Spin–orbit coupling and zero-point motion are left out. Charged cells have Kumagai and Oba's correction, and vertical levels that of Gake et al., both in our own code, with the film's dielectric constants from perturbation theory in r²SCAN, at Γ in one to three of its cells.", "known_error": "In our tests, mostly on vacancies, H and main-group guests in oxides and nitrides, a site's thermodynamic level in HSE06 moved by 0.05 eV in VASP at the same structures (root mean square), by 0.2 in a cell four times as large, and by 0.2 with 60% more starts, which moved a mean of six sites by 0.1. Most hardly moved, and a few by 1 eV or more. Those starts moved HSE06's vertical levels by 0.4 eV, and formation energies in both HSE06 and r²SCAN by 0.2, apart from two sites in Si₃N₄. Where we compared them, HSE06's gaps of such cells lay from about 1.5 eV under measured ones (SiO₂ and AlN) to about 1 over (Nb₂O₅), so whether a level near an edge is in a real film's gap isn't settled.", "check_against_measurements": "In HSE06, eleven vertical levels in amorphous oxides were 0.9 eV from measured absorption, photoemission and detrapping energies (root mean square), which misses our bar of 0.6, though an absorption also has the attraction that these leave out. The error in a change was 1.2 eV, against 2.1 for predicting none. HSE06's thermodynamic levels in two silicate glasses failed against redox potentials in melts: under 80% of pairs were in order, and changes were worse than predicting none. A melt compensates each charge and these cells don't, and the errors follow the defect's charge, by about 1 eV for each unit.", "warnings": ["Some of these results are doubtful; see the notes after them."], "definitions": "A level is the Fermi level at which two relaxed charges are equal in energy, whatever barrier lies between them. A vertical level keeps the atoms of its first charge, and has no attraction between electron and hole. Each method's edges are its own highest filled and lowest empty levels of the same cell with nothing added. They can be tail states, and they and the film's own traps can lie on the miscoordinated atoms that a fast quench leaves. U is the level at which a charge gains an electron less that at which it loses one. It is given only at sites where every carrier is on or beside the defect, and the spin on the Ga changes in both steps with no bond between anions made or broken, so its mean needn't be the difference of the mean levels. A carrier counts as spread if under about half of it lies in a sphere of 15 atoms' volume. So small a cell can't hold a shallow, hydrogen-like state. A state with no unpaired electron is spin-restricted. Each method has its own state of each charge, which is the lowest that it found, except that one with a spread carrier has to be 0.7 eV lower to count, and one with a carrier trapped elsewhere 0.5 eV. Charges that weren't tried can be lower, as the film itself can trap further carriers. A bond is any contact within 0.45 Å of the covalent radii's sum that no third atom bridges at over 80°. Formation energies have the Fermi level at the method's own valence edge, and exchange atoms with α-Ga and bcc Nb. They leave out what the glass itself gained, where undoing the defect shows a gain. If the Ga held all the change, its formal valence would be the charge plus 5. An atom's spin or share is that in its Voronoi cell.", "charges_tried": ["0", "−1", "−2", "−3", "−4"], "site": "3 of 6", "place_angstrom": [3.02, 8.23, 1.45], "bonds_of_the_Nb_that_was_there_in_r2scan": "O at 1.78, O at 1.90, O at 1.91, O at 1.92, O at 2.16 Å", "the_host_cells_atoms_by_number_of_bonds_in_r2scan": {"Nb": {"5": 15, "6": 15}, "O": {"1": 1, "2": 58, "3": 16}}, "structure_before_relaxing_made_from_the_r2scan_host": {"lattice_angstrom": [[11.75, 0.633, -0.668], [0.645, 11.845, -0.125], [-0.666, -0.126, 11.288]], "positions_angstrom": {"Nb1": [1.03, 0.92, 2.02], "Nb2": [6.25, 6.37, 5.54], "Nb3": [9.47, 6.59, 7.51], "Nb4": [0.09, 5.66, 10.86], "Nb5": [8.67, 11.7, 2.58], "Nb6": [3.38, 1.25, 7.48], "Nb7": [7.67, 9.99, 5.07], "Nb8": [6.0, 10.78, 8.37], "Nb9": [1.45, 8.86, 9.73], "Nb10": [4.15, 7.57, 7.63], "Nb11": [0.58, 3.43, 3.97], "Nb12": [4.41, 10.89, 3.3], "Nb13": [10.33, 3.9, 0.17], "Nb14": [7.87, 1.0, 9.8], "Nb15": [5.35, 5.57, 0.38], "Nb16": [8.55, 8.78, 1.17], "Nb17": [7.04, 7.08, 9.2], "Nb18": [11.42, 10.81, 0.43], "Nb19": [7.35, 1.25, 6.17], "Nb20": [3.65, 2.7, 1.83], "Nb21": [4.13, 3.24, 5.2], "Nb22": [2.99, 4.23, 8.83], "Nb23": [11.64, 7.61, 2.38], "Nb24": [9.48, 4.25, 5.51], "Nb25": [8.15, 5.89, 2.36], "Nb26": [5.71, 0.15, 0.56], "Nb27": [2.42, 10.56, 6.39], "Nb28": [11.21, 9.23, 5.81], "Nb29": [0.96, 0.78, 9.57], "O30": [3.59, 1.39, 5.61], "O31": [8.13, 5.75, 6.13], "O32": [9.82, 11.8, 10.52], "O33": [11.18, 2.21, 0.68], "O34": [1.4, 8.02, 2.43], "O35": [2.39, 2.18, 9.06], "O36": [2.99, 0.69, 2.69], "O37": [10.12, 4.75, 7.2], "O38": [0.55, 10.19, 6.32], "O39": [8.37, 9.8, 3.23], "O40": [4.38, 6.92, 1.26], "O41": [5.96, 10.76, 4.26], "O42": [0.61, 1.54, 3.81], "O43": [8.98, 5.08, 0.81], "O44": [5.41, 10.92, 1.61], "O45": [3.13, 9.54, 0.25], "O46": [1.53, 0.48, 7.44], "O47": [7.92, 1.45, 7.94], "O48": [4.5, 1.59, 0.55], "O49": [10.93, 4.51, 10.37], "O50": [11.27, 4.06, 4.86], "O51": [7.1, 8.36, 5.47], "O52": [9.52, 9.92, 5.86], "O53": [7.16, 11.25, 6.5], "O54": [5.01, 0.95, 8.31], "O55": [6.58, 4.9, 1.52], "O56": [6.75, 6.25, 3.79], "O57": [10.7, 7.01, 9.0], "O58": [3.63, 3.28, 7.21], "O59": [3.09, 8.11, 9.21], "O60": [2.89, 8.8, 6.75], "O61": [5.62, 6.55, 10.44], "O62": [-0.64, 1.27, 9.3], "O63": [8.01, 10.63, 0.9], "O64": [1.81, 2.95, 2.11], "O65": [8.24, 7.96, 7.9], "O66": [11.47, 8.71, 4.04], "O67": [10.56, 7.38, 6.26], "O68": [1.22, 10.91, 1.94], "O69": [9.6, 7.29, 2.31], "O70": [5.97, 2.27, 5.8], "O71": [6.38, 1.14, 10.79], "O72": [8.73, 2.6, 5.62], "O73": [1.8, 1.0, 0.18], "O74": [5.57, 8.88, 8.31], "O75": [5.22, 10.97, 10.11], "O76": [4.25, 11.04, 7.22], "O77": [11.06, 4.28, 2.01], "O78": [1.36, 7.1, 11.11], "O79": [8.55, 2.7, 10.36], "O80": [10.53, 9.32, 1.21], "O81": [6.77, 1.03, 2.1], "O82": [4.68, 2.9, 3.36], "O83": [1.67, 10.66, 9.24], "O84": [4.66, 7.4, 5.75], "O85": [0.39, 8.4, 8.26], "O86": [2.94, 10.87, 4.67], "O87": [5.23, 4.76, 5.5], "O88": [3.89, 9.15, 2.89], "O89": [11.77, 6.78, 0.6], "O90": [7.25, 7.58, 1.66], "O91": [7.82, 8.21, 10.68], "O92": [10.33, 11.96, 1.94], "O93": [0.59, 5.56, 3.88], "O94": [3.26, 5.87, 7.88], "O95": [4.34, 4.32, 10.01], "O96": [5.9, 6.48, 7.7], "O97": [8.22, 5.74, 9.12], "O98": [8.58, 12.06, 4.48], "O99": [3.9, 4.32, 1.0], "O100": [2.45, 3.8, 4.68], "O101": [8.96, 4.92, 3.73], "O102": [1.45, 4.71, 9.76], "O103": [7.69, 11.03, 9.02], "O104": [-0.15, 9.23, 11.01], "Ga105": [3.02, 8.23, 1.45]}}, "gap_in_hse06_ev": 4.45, "gap_in_r2scan_ev": 3.34, "levels": [{"charges": "0/−1", "above_valence_edge_in_hse06_ev": 2.21, "below_conduction_edge_in_hse06_ev": 2.23, "above_valence_edge_in_r2scan_ev": 1.34, "notes_on_hse06": ["Here the spin changes on the atoms beside the Ga, and hardly on the Ga itself."]}, {"charges": "−1/−2", "above_valence_edge_in_hse06_ev": 1.49, "below_conduction_edge_in_hse06_ev": 2.96, "above_valence_edge_in_r2scan_ev": 0.68, "notes_on_hse06": ["Here the spin changes on the atoms beside the Ga, and hardly on the Ga itself."]}, {"charges": "−2/−3", "above_valence_edge_in_hse06_ev": 4.17, "below_conduction_edge_in_hse06_ev": 0.28, "above_valence_edge_in_r2scan_ev": 3.37, "notes_on_hse06": ["Here a carrier lies mainly on the film's atoms beyond the defect's first neighbours at charge −3, in a trap that the film has anyway or that the defect made."]}, {"charges": "−3/−4", "above_valence_edge_in_hse06_ev": 4.26, "below_conduction_edge_in_hse06_ev": 0.19, "above_valence_edge_in_r2scan_ev": 3.38, "notes_on_hse06": ["Here a carrier lies mainly on the film's atoms beyond the defect's first neighbours at charge −3 and −4, in a trap that the film has anyway or that the defect made."]}, {"charges": "0/−2", "above_valence_edge_in_hse06_ev": 1.85, "below_conduction_edge_in_hse06_ev": 2.6, "above_valence_edge_in_r2scan_ev": 1.01}], "vertical_levels": [{"from_charge": "−1", "to_charge": "−2", "above_valence_edge_in_hse06_ev": 3.27, "below_conduction_edge_in_hse06_ev": 1.18}], "states_in_hse06": [{"charge": "0", "unpaired_electrons": 0, "carriers": "on or beside the defect", "lowest_of_the_charges_tried_at_fermi_levels": "below 1.85 eV", "formation_energy_in_r2scan_ev": 6.18, "bonds_of_the_added_Ga": "O at 1.79, O at 1.81, O at 1.83, O at 1.91 Å", "new_bonds_between_anions": ["O45–O104 at 1.44 Å"], "other_minima": [{"uncorrected_energy_over_this_in_hse06_ev": 1.05, "unpaired_electrons": 2, "carriers": "some trapped elsewhere in the film"}], "unpaired_electrons_tried_in_either_method": [0, 2], "starts": {"HSE06": 3, "r²SCAN": 20}, "largest_force_ev_per_angstrom": 0.022, "relaxed_positions_of_atoms_that_moved_over_0.15_angstrom": {"Nb9": [1.48, 8.76, 9.6], "Nb14": [7.94, 0.85, 9.81], "Nb15": [5.25, 5.73, 0.37], "Nb18": [11.4, 11.04, 0.73], "O32": [9.93, 11.59, 10.48], "O34": [1.48, 7.86, 2.57], "O40": [4.16, 7.01, 1.03], "O45": [2.49, 9.62, 0.34], "O55": [6.53, 5.13, 1.52], "O57": [10.55, 6.91, 8.98], "O68": [1.23, 10.98, 2.22], "O71": [6.51, 1.02, 10.85], "O78": [1.12, 7.15, 10.78], "O79": [8.61, 2.53, 10.41], "O95": [4.23, 4.42, 10.04], "O99": [4.02, 4.3, 1.1], "O104": [0.42, 9.54, 11.33], "Ga105": [2.93, 8.22, 1.57]}}, {"charge": "−1", "unpaired_electrons": 1, "carriers": "on or beside the defect", "formation_energy_in_r2scan_ev": 7.52, "correction_included_in_hse06_ev": 0.14, "bonds_of_the_added_Ga": "O at 1.81, O at 1.81, O at 1.84, O at 1.88 Å", "atoms_with_most_spin": [{"atom": "O45", "spin": 0.92, "from_the_added_atom_angstrom": 1.9, "bonds": "Ga at 1.88, Nb at 2.19 Å"}], "other_minima": [{"uncorrected_energy_over_this_in_hse06_ev": 0.34, "unpaired_electrons": 1}, {"uncorrected_energy_over_this_in_hse06_ev": 1.12, "unpaired_electrons": 1}], "unpaired_electrons_tried_in_either_method": [1], "starts": {"HSE06": 4, "r²SCAN": 14}, "largest_force_ev_per_angstrom": 0.011, "relaxed_positions_of_atoms_that_moved_over_0.15_angstrom": {"O40": [4.23, 6.94, 1.17], "O55": [6.54, 5.06, 1.54], "O78": [1.21, 7.09, 10.77], "O104": [0.0, 9.35, 11.06], "Ga105": [3.05, 8.24, 1.62]}}, {"charge": "−2", "unpaired_electrons": 0, "lowest_of_the_charges_tried_at_fermi_levels": "above 1.85 eV and below 4.17 eV", "formation_energy_in_r2scan_ev": 8.2, "correction_included_in_hse06_ev": 0.37, "bonds_of_the_added_Ga": "O at 1.81, O at 1.82, O at 1.82, O at 1.83 Å", "unpaired_electrons_tried_in_either_method": [0, 2], "starts": {"HSE06": 2, "r²SCAN": 11}, "largest_force_ev_per_angstrom": 0.027, "relaxed_positions_of_atoms_that_moved_over_0.15_angstrom": {"Nb9": [1.59, 8.88, 9.92], "O34": [1.51, 7.93, 2.51], "O38": [0.57, 10.21, 6.17], "O40": [4.2, 6.88, 1.25], "O45": [3.06, 9.38, 0.24], "O55": [6.54, 5.05, 1.53], "O57": [10.51, 6.94, 8.99], "O59": [3.14, 8.23, 9.1], "O66": [11.56, 8.57, 4.11], "O78": [1.24, 7.03, 10.66], "O95": [4.19, 4.46, 10.01], "O97": [8.06, 5.68, 9.1], "O102": [1.31, 4.58, 9.68], "Ga105": [3.1, 8.27, 1.68]}}, {"charge": "−3", "unpaired_electrons": 1, "carriers": "some trapped elsewhere in the film", "lowest_of_the_charges_tried_at_fermi_levels": "above 4.17 eV and below 4.26 eV", "formation_energy_in_r2scan_ev": 11.57, "correction_included_in_hse06_ev": 0.52, "bonds_of_the_added_Ga": "O at 1.81, O at 1.82, O at 1.82, O at 1.83 Å", "atoms_with_most_spin": [{"atom": "Nb21", "spin": 0.59, "from_the_added_atom_angstrom": 6.3, "bonds": "O at 1.91, O at 1.93, O at 1.98, O at 2.00, O at 2.09, O at 2.17 Å"}], "other_minima": [{"uncorrected_energy_over_this_in_hse06_ev": 0.13, "unpaired_electrons": 1}], "unpaired_electrons_tried_in_either_method": [1], "starts": {"HSE06": 3, "r²SCAN": 12}, "largest_force_ev_per_angstrom": 0.011, "relaxed_positions_of_atoms_that_moved_over_0.15_angstrom": {"Nb9": [1.59, 8.88, 9.9], "Nb15": [5.22, 5.66, 0.41], "O34": [1.53, 7.91, 2.5], "O40": [4.22, 6.91, 1.24], "O45": [3.05, 9.4, 0.23], "O55": [6.51, 5.05, 1.53], "O57": [10.53, 6.94, 8.97], "O59": [3.14, 8.23, 9.11], "O66": [11.57, 8.59, 4.1], "O78": [1.26, 7.03, 10.68], "O95": [4.21, 4.45, 9.99], "O97": [8.07, 5.69, 9.09], "O102": [1.3, 4.59, 9.66], "Ga105": [3.1, 8.28, 1.66]}}, {"charge": "−4", "unpaired_electrons": 2, "carriers": "some trapped elsewhere in the film", "lowest_of_the_charges_tried_at_fermi_levels": "above 4.26 eV", "formation_energy_in_r2scan_ev": 14.95, "correction_included_in_hse06_ev": 0.77, "bonds_of_the_added_Ga": "O at 1.81, O at 1.83, O at 1.83, O at 1.83 Å", "atoms_with_most_spin": [{"atom": "Nb7", "spin": 0.68, "from_the_added_atom_angstrom": 6.0, "bonds": "O at 1.78, O at 2.04, O at 2.04, O at 2.10, O at 2.11, O at 2.34 Å"}, {"atom": "Nb21", "spin": 0.59, "from_the_added_atom_angstrom": 6.3, "bonds": "O at 1.90, O at 1.94, O at 1.98, O at 2.00, O at 2.10, O at 2.17 Å"}], "other_minima": [{"uncorrected_energy_over_this_in_hse06_ev": 0.55, "unpaired_electrons": 0, "carriers": "some spread over the cell"}], "unpaired_electrons_tried_in_either_method": [0, 2], "starts": {"HSE06": 3, "r²SCAN": 20}, "largest_force_ev_per_angstrom": 0.031, "relaxed_positions_of_atoms_that_moved_over_0.15_angstrom": {"Nb9": [1.58, 8.87, 9.88], "Nb15": [5.22, 5.66, 0.4], "O34": [1.52, 7.91, 2.5], "O40": [4.22, 6.91, 1.24], "O45": [3.04, 9.4, 0.22], "O55": [6.51, 5.04, 1.5], "O57": [10.52, 6.94, 8.98], "O59": [3.15, 8.22, 9.11], "O78": [1.26, 7.03, 10.69], "O95": [4.2, 4.44, 9.99], "O102": [1.3, 4.6, 9.64], "Ga105": [3.08, 8.28, 1.64]}}], "notes_on_the_results": {"warnings": ["A later check found that this learned potential's quench tends to leave Nb₂O₅ too open. We haven't tested how that affects the defects."]}}